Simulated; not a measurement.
{"formula": "SnTe", "space_group": "Fm-3m", "property": "the electronic and static permittivities, Born charges and optical vibrations at Γ", "method": {"name": "the dielectric response, starting from the crystal as relaxed in r²SCAN+D3", "program": "our DFT code", "as_run": ["Our DFT code calculated the response to a field and the vibrations at Γ by perturbation theory in r²SCAN+D3, for the relaxed crystal."], "in_general": "Perturbation theory gives the electronic permittivity and, except in most magnets, the Born charges. Where it can't take the ground state's functional, another stands in. Harmonic vibrations give the ions' part. Against measurements, r²SCAN's electronic permittivity was typically 5% off (HSE06's 2%), at worst 31% high or 66% low, and the top frequency 3%. Across 120 crystals, r²SCAN's static permittivity was typically 4% off below 20, and 21% above. Our DFT code gives the electrons' response and force constants. A repeat uses VASP. Our own scripts take slopes where runs give only forces or Berry phases, impose symmetry and sum rules, find the modes, and apply Gonze and Lee's formulas.", "caveats": ["In our tests r²SCAN's ε∞ was 7% above measurement in GaAs, but 29% in Cu₂O, whose band edge has d states."]}, "notes": ["Our DFT code calculated the response to a field and the vibrations at Γ by perturbation theory in r²SCAN+D3, for the relaxed crystal."], "caution": "Some of these results are doubtful; see the notes after them.", "structure": {"cell": {"a": 6.327}, "sites": [["Sn", "4a", 0, 0, 0], ["Te", "4b", 0.5, 0.5, 0.5]], "relaxed_in": "r²SCAN+D3", "starting_structure": "a measured one from the Crystallography Open Database"}, "values": {"electronic_permittivity": null, "static_permittivity": null, "refractive_index": null, "birefringence": null, "lowest_optical_vibration_at_Γ_in_cm⁻¹": null, "highest_vibration_at_Γ_without_the_longitudinal_shift_in_cm⁻¹": null, "highest_vibration_at_Γ_with_the_longitudinal_shift_in_cm⁻¹": null}, "notes_on_the_results": {"notes": ["This tool's values are printed only as calculated, and are too unsure to count as results. In r²SCAN+D3 the gap is only 0.07 eV, which is under the limit that we set for relying on the response to a field.", "Electronic permittivity ε∞, with the ions held: 58.80. Well below the gap and above the vibrations, the mean gives a refractive index of 7.668. In r²SCAN+D3, whose gaps are usually too narrow, the least direct gap is only 0.07 eV, so the index and the figures that follow from it may be too large. In our tests r²SCAN's ε∞ was 7% above measurement in GaAs, but 29% in Cu₂O, whose band edge has d states.", "Born charges in e, as means over directions: Sn +7.84, Te −7.84.", "The static permittivity is too unsure to count as a result. A vibration at Γ is imaginary, at 35i cm⁻¹, so in r²SCAN+D3 the crystal would distort, unless zero-point motion or heat holds it. The ions' response holds only at a minimum. Moving the atoms along the vibration at 35i cm⁻¹ would lower the space group to I4mm, R3m or Imm2, or further, depending on how its components are combined. From the electrons and the real vibrations alone, the static permittivity would be 58.8.", "Optical vibrations at Γ, without the longitudinal shift, in cm⁻¹: 35i* (×3). Those marked * are infrared-active. With the field that a long polar wave brings, the highest frequency in any direction is 109 cm⁻¹."], "on_the_method": {"caveats": ["This tool's values are printed only as calculated, and are too unsure to count as results.", "In r²SCAN+D3, whose gaps are usually too narrow, the least direct gap is only 0.07 eV, so the index and the figures that follow from it may be too large.", "The static permittivity is too unsure to count as a result. A vibration at Γ is imaginary, at 35i cm⁻¹, so in r²SCAN+D3 the crystal would distort, unless zero-point motion or heat holds it."]}}, "run_times": {"this_calculation": ["Our DFT code, r²SCAN+D3 DFPT Γ-point phonons, permittivity and Born charges with their ground state (2 atoms, 9×9×9 k-mesh, 16×16×16 non-uniform k-mesh for the field's response in a reduced basis): 2.4 min on 4 vCPUs (Intel Xeon).", "Our DFT code, r²SCAN+D3 DFPT Γ-point phonons with their ground state (2 atoms, 13×13×13 k-mesh): 18 s on 16 vCPUs (Intel Xeon).", "Together these used 14 vCPU-minutes."]}}